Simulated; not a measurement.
{"property": "XPS core-level shifts at a defect", "host": "monoclinic ZrO₂", "formula": "ZrO2", "space_group": "P2_1/c", "defect": "C on a site of O next to Ge on a site of Zr", "symbol": "C_O–Ge_Zr(-2)", "charge": -2, "series": ["Core-level shifts of Ge in monoclinic ZrO₂", "Core-level shifts of C in monoclinic ZrO₂", "Core-level shifts of the host's atoms around a guest on a site of O next to Ge on a site of Zr in monoclinic ZrO₂"], "method": "Every value is calculated by DFT, and not measured, in the plane-wave PAW program VASP 6.6.1. The cell has 144 sites, on a lattice from r²SCAN in our DFT code, with one mean-value k-point, a cutoff of 410 eV, a finer grid for the density than usual and the PAW files C, Ge_d_GW, O and Zr_sv. The start is the lowest state of this charge in an earlier search of many sites, shapes and spins, in r²SCAN and HSE06. Its relaxation is in the meta-GGA r²SCAN, as a closed shell. That state's bonds, charges and core levels are used to choose at most three atoms, within 5.5 Å of the defect. On that structure, r²SCAN, the screened hybrid HSE06 and the GGA PBEsol give each one's binding energy as the difference of two total energies (ΔSCF), without and with a whole core hole. Its electron leaves the cell, the valence electrons relax, and the atoms and the other core electrons are held. The hole has no spin, and there is no spin–orbit coupling. Such an energy holds a constant of the PAW file, so only its shift is given, from a reference in the same supercell. Our own code aligns each cell with the perfect one by its far atoms' core levels, and takes out the potential of a charged defect's images, as Kumagai and Oba's point charges (Phys. Rev. B 89, 195205) in the crystal's calculated static permittivity. Bader charges are from critic2, with the smooth valence density summed in the whole density's basins, so they can differ from all-electron ones. The warm-ups start from neutral atoms' density, which in a charged cell draws a harmless warning from VASP's mixer (BRMIX).", "definitions": "A positive shift is to a higher binding energy. It's that between two peaks of one sample, with one Fermi level, in the limit of few defects. A defect that moves the Fermi level also moves all the peaks together, which isn't counted. A charged defect's own potential is counted, with no screening by free carriers or by a nearby defect of the other sign. The initial-state part is from the Kohn–Sham core level in the ground state, and the screening part is the rest, which is negative where the electrons screen the hole better than at the reference. The final state is the one that an SCF with a closed shell reached, and there are no satellites, widths or intensities. Few atoms lie beside a dilute defect, so a shift doesn't show that its peak could be seen. A small v is a vacancy.", "lab_check": "This method missed its lab check, whose mark was a mean miss of 25%. On 36 shifts of a host's atom with one or two known bonds changed, r²SCAN's mean miss was 0.63 eV, or 56% of the measured shifts' mean size (59% in HSE06 and 52% in PBEsol). Of the 34 that were measured at 0.3 eV or more, it gave 33 the right sign and 1 almost no shift, but it gave the smaller shift of Si–H in silicon the wrong sign. All are lines of O, C, Si, Ge or As, so no metal's line was checked, and none was measured at a lone defect in a bulk crystal. They are of the same bond at a surface, at an interface or in a film, where its strain, screening and charge differ. Our shift was too large in 13 of the 14 where our defect was charged (mostly O–H), and too small in 15 of the 22 where it was neutral. On 6 shifts between two forms of a guest, mostly in heavily doped or implanted samples, r²SCAN's mean miss was 2.55 eV (89%), with every sign right. Most of that miss is from two shifts in SiO₂ between forms of opposite charge, which it made about 2.5 times too large.", "known_error": "In our tests in r²SCAN, a cell about twice as large moved 35 shifts at 16 charged defects by a mean 0.02 eV (1.5% of their mean size) and at most 0.08, and 12 shifts at 6 neutral ones by a mean 0.04 eV (6%) and at most 0.15, at a deep defect in silicon. A cutoff of 600 eV with harder PAW files for the light elements moved 20 shifts by a mean 0.01 eV (0.7%). Like atoms' core levels in the perfect cells differ by up to 0.04 eV, and mostly by under 0.01, so a shift of under 0.1 eV means little. Searching 61 defects again, with three times the random moves, found a lower state at 7 of their 183 stable charges (4%).", "lines": [{"line": "Ge 2p", "atom": "Ge1", "which": "the defect's own Ge", "neighbours_in_r²SCAN": "3 O at 1.82 to 1.93 Å and 1 C at 1.90 Å", "Bader_charge_in_r²SCAN_e": 2.04, "against": "the line of Ge_Zr(0) in the same crystal", "shift_eV": {"r²SCAN": -1.23, "HSE06": -1.27, "PBEsol": -1.11}, "agreement_between_methods": "The three methods agree on the sign. They span 0.16 eV, or 13% of their mean size.", "parts_in_r²SCAN_eV": {"initial_state": -0.91, "screening": -0.32}, "alignment_and_images_included_in_r²SCAN_eV": -0.29, "reference_sites_in_r²SCAN": [{"neighbours": "6 O at 1.86 to 2.18 Å", "Bader_charge_e": 2.47}]}, {"line": "C 1s", "atom": "C2", "which": "the defect's own C", "neighbours_in_r²SCAN": "1 Ge at 1.90 Å and 3 Zr at 2.24 to 2.31 Å", "Bader_charge_in_r²SCAN_e": -1.63, "against": "the line of C_i(+4) in the same crystal", "note": "With the hole in the reference the lowest empty level lies only 0.04 eV in r²SCAN and 0.03 eV in PBEsol above the highest filled one, at this k-point, and the far atoms feel only part of the charge that they do of a hole in the perfect crystal (74% in PBEsol). So some charge may have fallen towards that hole, or another final state may lie close by, and this shift is less sure.", "shift_eV": {"r²SCAN": -11.06, "HSE06": -11.51, "PBEsol": -10.19}, "agreement_between_methods": "The three methods agree on the sign. They span 1.32 eV, or 12% of their mean size.", "parts_in_r²SCAN_eV": {"initial_state": -9.4, "screening": -1.66}, "alignment_and_images_included_in_r²SCAN_eV": -1.1, "reference_sites_in_r²SCAN": [{"neighbours": "3 O at 1.28 to 1.30 Å and 3 Zr at 2.48 to 2.87 Å", "Bader_charge_e": 2.3}]}, {"line": "Zr 3d", "atom": "Zr7", "which": "the Zr whose bonds the defect changes most, or one of several such, which is on or near a site of its own, 2.3 Å from the nearest part of the defect", "neighbours_in_r²SCAN": "6 O at 2.07 to 2.29 Å and 1 C at 2.26 Å", "Bader_charge_in_r²SCAN_e": 2.54, "against": "the line of Zr in the perfect crystal", "shift_eV": {"r²SCAN": -1.3, "HSE06": -1.39, "PBEsol": -1.21}, "agreement_between_methods": "The three methods agree on the sign. They span 0.18 eV, or 14% of their mean size.", "parts_in_r²SCAN_eV": {"initial_state": -1.0, "screening": -0.3}, "alignment_and_images_included_in_r²SCAN_eV": -0.38, "reference_sites_in_r²SCAN": [{"neighbours": "7 O at 2.05 to 2.27 Å", "Bader_charge_e": 2.67}]}], "structure_in_r²SCAN": {"shape": "One Ge lies 0.44 Å from a 7-fold site of Zr, with 3 O at 1.82 to 1.93 Å and 1 C at 1.90 Å. One C lies on a 4-fold site of O, with 1 Ge at 1.90 Å, 3 Zr at 2.24 to 2.31 Å and 4 O at 2.72 to 2.82 Å. Those two atoms are 1.89 Å apart. The site of O that holds C is of kind 1 of 2, which has 4 Zr at 2.15 to 2.27 Å in the perfect crystal.", "largest_force_eV_per_Å": 0.03, "triplet_above_the_closed_shell_at_this_structure_and_k_point_eV": 2.4, "nearest_and_most_shifted_atoms": {"columns": "atom, x, y and z (Å from the defect's middle), Bader charge (e), and initial-state shift (eV; C 1s, Ge 2p, O 1s and Zr 3d) from its own site in the perfect crystal, or for one of the defect's own atoms from its reference", "rows": ["Ge1 0.482 0.563 0.591 +2.04 -0.91", "C2 -0.482 -0.563 -0.590 -1.63 -9.40", "O3 1.996 -0.370 0.961 -1.32 +0.05", "O4 1.234 2.111 -0.064 -1.32 +0.05", "O5 0.757 1.246 2.373 -1.30 +0.10", "Zr6 -2.095 -1.814 0.321 +2.54 -0.98", "Zr7 -1.689 0.317 -2.287 +2.54 -1.00", "Zr8 0.469 -2.235 -1.861 +2.56 -0.63", "O9 -1.158 -0.966 2.074 -1.31 -0.75", "O10 -2.905 -1.227 -1.624 -1.31 -0.41", "O11 -1.231 2.031 -1.144 -1.31 -0.98", "O12 -1.656 1.902 1.768 -1.32 -0.86", "O13 -0.152 -0.855 -3.381 -1.37 -0.38", "O14 -1.049 -3.467 -0.926 -1.37 -0.35", "O15 2.301 -1.274 -1.649 -1.30 -0.31", "O16 1.346 -3.055 -0.022 -1.31 -0.35", "Zr17 -2.129 3.274 0.285 +2.66 -0.57", "Zr18 -2.580 0.282 2.905 +2.67 -0.50"]}, "references": {"C_i(+4)": "One C lies between the sites, with 3 O at 1.28 to 1.30 Å and 3 Zr at 2.48 to 2.87 Å.", "Ge_Zr(0)": "One Ge lies on a 7-fold site of Zr, with 6 O at 1.86 to 2.18 Å."}, "primitive_cell_Å": ["5.1534 0.0000 -0.0098", "0.0000 5.2249 0.0000", "-0.8617 0.0000 5.2606"], "supercell_matrix": [[-1, -2, -1], [1, -2, 1], [-2, 1, 1]], "nearest_image_Å": 12.5}, "run_times": ["r²SCAN relaxation in VASP, with core levels and a triplet's single point, 3 runs (144 to 145 atoms): 775 to 1,751 s each on 16 vCPUs (AMD EPYC).", "r²SCAN relaxation of the perfect cell in VASP, with core levels (144 atoms): 244 s on 16 vCPUs (Intel Xeon).", "r²SCAN single point in VASP, and its Bader charges in critic2, 4 runs (144 to 145 atoms): 326 to 491 s each on 16 vCPUs (AMD EPYC, Intel Xeon).", "r²SCAN single points without a core hole and with each, in VASP, from a semilocal warm-up, 5 runs (144 to 145 atoms): 432 to 1,642 s each on 16 vCPUs (AMD EPYC, Intel Xeon).", "HSE06 single point without a core hole, in VASP, from a semilocal warm-up, 4 runs (144 to 145 atoms): 681 to 1,699 s each on 16 vCPUs (AMD EPYC, Intel Xeon).", "HSE06 single point with a core hole, in VASP, from a semilocal warm-up, 8 runs (144 to 145 atoms): 877 to 1,418 s each on 16 vCPUs (AMD EPYC).", "PBEsol single points without a core hole and with each, in VASP, from a semilocal warm-up, 5 runs (144 to 145 atoms): 310 to 589 s each on 16 vCPUs (AMD EPYC, Intel Xeon).", "PBEsol single point without a core hole, in VASP, from a semilocal warm-up (144 atoms): 203 s on 16 vCPUs (AMD EPYC)."]}